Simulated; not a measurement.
{"formula": "Sr2Pt3GaGe4", "space_group": "P-4m2", "property": "relaxed structure and formation energy", "method": {"name": "r²SCAN", "program": "our DFT code", "known_error": "On alloys and other crystals with few anions or none in our tests, it missed measured formation enthalpies by 0.05 eV per atom and volumes by 1.5% on average. Its competing phases and elements may have used any of our builds. Put on one zero, their energies agreed within 0.13 meV per atom in nine of ten, but about one magnetic run in fifty ended in another state."}, "notes": ["A learned potential took the relaxation's first steps, and DFT finished it. No distortion of lower symmetry was looked for, except any that an order of spins or orbitals brings, so the crystal may be unstable against one.", "The values with spin–orbit coupling rest on a further run, with no atom moved. All the others leave it out. In our tests on six compounds, our DFT code and VASP differed by 0.01 eV per atom on average in the coupling's effect on the formation energy.", "The hull is built from a list of measured and predicted phases of these elements, in the same method. Most of those were relaxed by a learned potential and then loosely by DFT, which in a few left the potential's cell as it was.", "In our tests the cohesive energies of 22 transition metals missed by 0.4 eV per atom on average, and a compound carries its elements' errors in proportion.", "The states at the Fermi level are averaged over about 0.1 eV.", "A label such as Pt1 counts that element's sites, in the structure's order.", "The formation energy is relative to fcc Sr (ferromagnetic in r²SCAN, unlike the real metal; the moments lower that metal by about 8 meV per Sr atom), fcc Pt, α-Ga and diamond Ge.", "Our list of phases has no other structure of this formula, so none was compared."], "structure": {"cell": {"a": 4.385, "c": 10.348}, "sites": [["Sr", "2g", 0, 0.5, 0.2518], ["Pt", "1a", 0, 0, 0], ["Pt", "2g", 0, 0.5, 0.6198], ["Ga", "1b", 0.5, 0.5, 0], ["Ge", "1c", 0.5, 0.5, 0.5], ["Ge", "1d", 0, 0, 0.5], ["Ge", "2g", 0, 0.5, 0.8627]], "relaxed_in": "r²SCAN", "before_relaxation": {"source": "a calculated one from the Alexandria database", "space_group": "P-4m2", "cell": {"a": 4.413, "c": 10.505}, "sites": [["Sr", "2g", 0, 0.5, 0.251], ["Pt", "1a", 0, 0, 0], ["Pt", "2g", 0, 0.5, 0.6214], ["Ga", "1b", 0.5, 0.5, 0], ["Ge", "1c", 0.5, 0.5, 0.5], ["Ge", "1d", 0, 0, 0.5], ["Ge", "2g", 0, 0.5, 0.8616]]}}, "values": {"formation_energy_eV_per_atom": -0.758, "energy_above_hull_meV_per_atom": 25, "cohesive_energy_eV_per_atom": 4.66, "band_gap_eV": 0.0, "states_at_fermi_level_per_eV_per_atom": 0.37, "unenhanced_sommerfeld_coefficient_mJ_per_K2_per_mol_of_atoms": 0.88, "density_g_per_cm3": 9.35, "volume_Å3_per_atom": 19.89, "magnetic_order": "none", "formation_energy_with_spin_orbit_eV_per_atom": -0.742, "band_gap_with_spin_orbit_eV": 0.0, "states_at_fermi_level_with_spin_orbit_per_eV_per_atom": 0.38, "dimensions_of_bonding": 3, "is_polar": false, "nearest_neighbours_Å": {"Pt–Ge": 2.51, "Ga–Ge": 2.61, "Sr–Ge": 3.32}, "neighbours": {"Sr": "8 Ge (4 at 3.32 and 4 at 3.38 Å), 6 Pt (4 at 3.37 and 2 at 3.41 Å) and 2 Ga at 3.41 Å [1 more Ge at 4.03 Å]", "Pt1": "4 Ge at 2.61 Å, 4 Ga at 3.10 Å and 4 Sr at 3.41 Å", "Pt2": "5 Ge (1 at 2.51 and 4 at 2.52 Å) and 4 Sr at 3.37 Å", "Ga": "4 Ge at 2.61 Å, 4 Pt at 3.10 Å and 4 Sr at 3.41 Å", "Ge1 and Ge2": "4 Pt at 2.52 Å, 4 Ge at 3.10 Å and 4 Sr at 3.38 Å", "Ge3": "3 Pt (1 at 2.51 and 2 at 2.61 Å), 2 Ga at 2.61 Å and 4 Sr at 3.32 Å"}, "shortest_distances_of_other_pairs_Å": {"Pt–Pt": 3.97}, "lowest_mixture_of_other_formulas": [{"formula": "SrPtGe2", "space_group": "Cmcm", "share_of_atoms": 0.32, "formation_energy_eV_per_atom": -0.79, "structure_is_by_analogy": true}, {"formula": "SrPt2Ge2", "space_group": "P2_1/c", "share_of_atoms": 0.3, "formation_energy_eV_per_atom": -0.858, "structure_is_by_analogy": true}, {"formula": "SrPtGe3", "space_group": "I4mm", "share_of_atoms": 0.2, "formation_energy_eV_per_atom": -0.657, "structure_is_from": "the Materials Project"}, {"formula": "SrPt3Ga5", "space_group": "Pnma", "share_of_atoms": 0.18, "formation_energy_eV_per_atom": -0.788, "structure_is_by_analogy": true}], "energy_above_that_mixture_meV_per_atom": 25}, "notes_on_the_results": {"notes": ["No lower state came from starting with parallel spins."]}, "run_times": {"relaxation_and_ground_state": ["The learned potential PET-MAD, first guess at the structure, which DFT may not use (10 atoms): 13 s on 4 vCPUs (AMD EPYC).", "Our DFT code, r²SCAN single point, 5 runs (10 atoms): from 14 s (192 k-points, light settings) to 29 s (432 k-points) on 4 vCPUs (AMD EPYC), summing to 1.7 min.", "Our DFT code, r²SCAN relaxation (10 atoms, 196 k-points, 4 steps): 11 s on 16 vCPUs (AMD EPYC).", "Our DFT code, r²SCAN single point with band energies (10 atoms, 256 k-points, bands at 115 k-points): 13 s on 16 vCPUs (AMD EPYC).", "Our DFT code, r²SCAN single point with density of states (10 atoms, 147 k-points, 1,176-point k-mesh for the density of states): 16 s on 16 vCPUs (AMD EPYC).", "Our DFT code, r²SCAN+SOC single point with density of states (10 atoms, 147 k-points, 1,176-point k-mesh for the density of states): 45 s on 16 vCPUs (AMD EPYC).", "Together these used 30 vCPU-minutes."]}}